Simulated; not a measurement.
{"formula": "EuHCl", "space_group": "P4/nmm", "property": "phonon spectrum", "method": {"name": "harmonic phonons by finite displacements in r²SCAN", "program": "The DFT code for the forces and phonopy 4.13 for the interpolation, with our own scripts for the force constants and sums", "known_error": "In our tests of r²SCAN on magnetic insulators, mostly with a U, the highest optical frequency at Γ, without any longitudinal shift, was typically 1% from the measured one and at worst 35% (17 crystals), and the entropy, which lacks the spins' part, up to 22% too low (4)."}, "notes": ["The force constants are from frozen waves at 10 distinct wavevectors, on a superlattice that is at least 16 Å across.", "The LO–TO splitting is from Born charges and ε∞ found by perturbation theory with PBEsol+U, on the crystal as relaxed in PBEsol+U, with a U of 8.8 eV on Eu, so the longitudinal modes and the highest frequency are less sure than the rest.", "The optical frequencies at Γ are without the shift of the longitudinal modes.", "The sums over the modes are given whether or not the crystal survives to each temperature, and leave out anharmonicity, thermal expansion and the spins' part.", "An instability between the calculated wavevectors could be missed, as could a weak one to a uniform strain.", "The Debye temperature is that of a Debye spectrum with the same mean frequency, and can lie far from the usual one, which rests on the sound waves.", "The dispersion's lines are in the reciprocal axes of the conventional cell, and run from Γ up to the wave that doubles the primitive cell. A point with * is interpolated, which is least sure for the lowest branches, and can make a real mode imaginary. At ζ = 0 the longitudinal modes have their shift for that direction.", "The remaining notes are on the crystal's structure and ground state.", "r²SCAN can make the volume of a compound of divalent Eu 5% too small.", "r²SCAN puts europium's filled 4f states too high, so the real gap may be much wider than r²SCAN's.", "r²SCAN can choose the wrong magnetic order, or give one to a crystal that really has none."], "values": {"has_imaginary_modes": false, "highest_frequency_cm-1": 1051, "optical_frequencies_at_gamma_cm-1": [80, 80, 107, 131, 145, 145, 179, 179, 186, 805, 805, 898, 914, 914, 972], "highest_longitudinal_frequency_at_gamma_cm-1": 1051, "frequencies_at_zone_boundary_cm-1": {"Z": [43, 43, 68, 68, 68, 80, 145, 145, 179, 179, 181, 189, 805, 805, 898, 913, 913, 1041], "R": [66, 66, 81, 81, 123, 123, 131, 131, 154, 154, 193, 193, 862, 862, 897, 897, 909, 909], "X": [75, 75, 80, 80, 117, 117, 139, 139, 155, 155, 188, 188, 863, 863, 901, 901, 911, 911], "A": [77, 77, 94, 94, 109, 109, 149, 149, 156, 156, 189, 189, 803, 803, 884, 884, 960, 960], "M": [78, 78, 89, 89, 114, 114, 144, 144, 156, 156, 191, 191, 804, 804, 884, 884, 970, 970]}, "dispersion_cm-1": {"(ζ, 0, 0)": {"ζ = 0": [0, 0, 0, 80, 80, 107, 131, 145, 179, 179, 183, 186, 805, 898, 911, 913, 913, 972], "ζ = 1/8*": [24, 25, 40, 81, 87, 104, 131, 145, 174, 178, 180, 191, 810, 897, 907, 910, 913, 963], "ζ = 1/4*": [46, 49, 76, 83, 97, 101, 131, 146, 161, 172, 182, 193, 824, 896, 899, 901, 910, 943], "ζ = 3/8*": [63, 68, 84, 86, 104, 113, 134, 149, 149, 164, 185, 191, 842, 883, 897, 901, 906, 924], "ζ = 1/2": [75, 75, 80, 80, 117, 117, 139, 139, 155, 155, 188, 188, 863, 863, 901, 901, 911, 911]}, "(ζ, ζ, 0)": {"ζ = 0": [0, 0, 0, 80, 80, 107, 131, 145, 179, 179, 183, 186, 805, 898, 911, 913, 913, 972], "ζ = 1/8*": [33, 34, 56, 86, 88, 102, 130, 144, 169, 176, 181, 193, 803, 896, 901, 915, 918, 955], "ζ = 1/4": [58, 62, 86, 99, 100, 102, 130, 144, 156, 168, 186, 192, 804, 865, 892, 914, 935, 941], "ζ = 3/8*": [72, 80, 82, 96, 110, 113, 137, 144, 155, 162, 190, 190, 805, 822, 887, 893, 960, 960], "ζ = 1/2": [78, 78, 89, 89, 114, 114, 144, 144, 156, 156, 191, 191, 804, 804, 884, 884, 970, 970]}, "(0, 0, ζ)": {"ζ = 0": [0, 0, 0, 80, 80, 107, 145, 145, 179, 179, 186, 186, 805, 805, 898, 913, 913, 1051], "ζ = 1/8*": [14, 14, 20, 79, 79, 104, 145, 145, 179, 179, 185, 187, 805, 805, 899, 913, 913, 1050], "ζ = 1/4*": [27, 27, 39, 76, 76, 98, 145, 145, 179, 179, 183, 188, 805, 805, 899, 913, 913, 1046], "ζ = 3/8*": [38, 38, 57, 71, 71, 89, 145, 145, 179, 179, 181, 189, 805, 805, 899, 913, 913, 1042], "ζ = 1/2": [43, 43, 68, 68, 68, 80, 145, 145, 179, 179, 181, 189, 805, 805, 898, 913, 913, 1041]}}, "density_of_states": {"bin_width_cm-1": 100, "percent_of_modes": [24, 43, 0, 0, 0, 0, 0, 0, 19, 14, 0]}, "mean_frequency_cm-1": 379, "mean_frequency_by_element_cm-1": {"Eu": 91, "H": 889, "Cl": 158}, "debye_temperature_of_the_mean_frequency_K": 727, "widest_gap_cm-1": 604, "branch_groups": [{"branches": 12, "range_cm-1": [0, 198], "kinetic_energy_percent": {"Cl": 50, "Eu": 50}}, {"branches": 6, "range_cm-1": [802, 1051], "kinetic_energy_percent": {"H": 100}}], "zero_point_energy_meV_per_atom": 70.5, "vibrational_free_energy_meV_per_atom": {"50 K": 70, "100 K": 66, "200 K": 50, "298 K": 25, "600 K": -85, "1000 K": -284}, "vibrational_entropy_J_per_K_mol_atoms": {"50 K": 3.6, "100 K": 10.6, "200 K": 20.6, "298 K": 27.4, "600 K": 41.7, "1000 K": 53.5}, "isochoric_heat_capacity_J_per_K_mol_atoms": {"50 K": 7.0, "100 K": 12.7, "200 K": 16.0, "298 K": 18.2, "600 K": 22.3, "1000 K": 23.8}, "isochoric_specific_heat_at_298_K_J_per_g_K": 0.291, "mean_on_site_force_constant_N_per_m": {"Eu": 89, "H": 47, "Cl": 56}, "rms_displacement_along_one_axis_at_298_K_Å": {"Eu": 0.094, "H": 0.153, "Cl": 0.107}, "rms_displacement_along_one_axis_at_0_K_Å": {"Eu": 0.037, "H": 0.139, "Cl": 0.057}, "rms_displacement_by_axis_at_298_K_Å": {"Eu": {"c": 0.103, "perpendicular to c": 0.089}, "H": {"c": 0.153, "perpendicular to c": 0.154}, "Cl": {"c": 0.111, "perpendicular to c": 0.105}}}, "structure": {"origin_choice": 2, "cell": {"a": 4.013, "c": 6.926}, "sites": [["Eu", "2c", 0.25, 0.25, 0.201], ["H", "2a", 0.75, 0.25, 0], ["Cl", "2c", 0.25, 0.25, 0.6491]], "relaxed_in": "r²SCAN", "starting_structure": "a calculated one from the Materials Project"}, "ground_state": {"method": "r²SCAN", "program": "dft", "energy_above_hull_meV_per_atom": 0, "magnetic_order": "ferromagnetic"}, "notes_on_the_results": {"notes": ["The zone's boundary is listed only where a wave doubles the cell. The softest mode there has 92% of its kinetic energy on Eu, and moves the atoms mostly perpendicular to c.", "The forces are those of its calculated ferromagnetic order at 0 K."]}, "run_times": {"this_property": ["r²SCAN single point (6 atoms, 512 k-points, spin-polarised): 25 s on 4 vCPUs (AMD EPYC).", "r²SCAN single point, 36 runs (spin-polarised): from 19 s (6 atoms, 512 k-points) to 1.7 min (24 atoms, 128 k-points) on 16 vCPUs (AMD EPYC), summing to 36 min.", "PBEsol+U single point, 2 runs (6 atoms, spin-polarised): 6 s (96 k-points) and 8 s (384 k-points) on 4 vCPUs (AMD EPYC).", "PBEsol+U relaxation (6 atoms, 96 k-points, spin-polarised, 5 steps): 9 s on 4 vCPUs (AMD EPYC).", "PBEsol+U single point with band energies, 3 runs (6 atoms, 384 k-points, spin-polarised): from 8 s (bands at 10 k-points) to 14 s (bands at 81 k-points) on 4 vCPUs (AMD EPYC), summing to 32 s.", "PBEsol+U DFPT permittivity and Born charges with their ground state (6 atoms, 128 k-points, further k-points of its own for the field's response, spin-polarised): 23 s on 4 vCPUs (AMD EPYC).", "phonopy, phonon spectrum and thermal properties from given force constants (6 atoms): 2 s on 4 vCPUs (Intel Xeon).", "phonopy, phonon density of states from given force constants (6 atoms): 2 s on 4 vCPUs (Intel Xeon).", "phonopy, phonon dispersion from given force constants (6 atoms): 1 s on 4 vCPUs (Intel Xeon).", "Together these used 9.7 vCPU-hours."]}}